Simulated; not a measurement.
{"formula": "AgCuAl2S4", "space_group": "I-42m", "property": "dielectric response", "method": {"name": "r²SCAN perturbation theory, at 0 K", "program": "dft"}, "notes": ["Our six compounds of Cu had electronic permittivities 15 to 38% too high.", "The indices and the reflectance, at normal incidence, hold well below the gap and above the vibrations, and the polarisability is by Clausius and Mossotti's relation. A single permittivity is a mean over directions, and the single index and the reflectance follow from the mean electronic permittivity. The principal indices are listed lowest first, and the birefringence is their spread.", "Tensors have x along a and y in the plane of a and b, and a Born tensor is that of the atom at its site's listed position, with a row for each direction of the field.", "The listed frequencies are harmonic, at Γ and transverse, with each degenerate set given once. Stability away from Γ wasn't calculated.", "The static permittivity is for a cell that keeps its shape, so it leaves out any part from a piezoelectric strain.", "The remaining notes are on the crystal's structure and ground state.", "r²SCAN puts Cu's and Ag's filled d levels too high, so such a compound's gap is typically 0.6 to 1.1 eV too narrow, and can close."], "caution": "Some of these results are doubtful; see the notes after them.", "values": {"static_permittivity": 7.78, "electronic_permittivity": 5.64, "ionic_permittivity": 2.13, "refractive_index": 2.38, "principal_refractive_indices": [2.344, 2.344, 2.438], "birefringence": 0.095, "reflectance_below_the_gap": 0.166, "electronic_polarisability_Å3_per_formula_unit": 22.9, "static_permittivity_tensor": [[7.94, 0, 0], [0, 7.94, 0], [0, 0, 7.45]], "electronic_permittivity_tensor": [[5.49, 0, 0], [0, 5.49, 0], [0, 0, 5.94]], "born_charges_e": [{"site": "Ag", "mean": 0.87, "tensor": [[0.85, 0, 0], [0, 0.85, 0], [0, 0, 0.9]]}, {"site": "Cu", "mean": 0.7, "tensor": [[0.67, 0, 0], [0, 0.67, 0], [0, 0, 0.77]]}, {"site": "Al", "mean": 2.67, "tensor": [[2.79, -0.01, 0], [0.01, 2.79, 0], [0, 0, 2.43]]}, {"site": "S", "mean": -1.73, "tensor": [[-1.77, 0.56, -0.02], [0.56, -1.77, -0.02], [-0.05, -0.05, -1.63]]}], "infrared_active_frequencies_cm-1": [71, 74, 98, 176, 237, 245, 313, 408, 411, 453], "permittivity_that_each_adds": [0.01, 0.0, 0.01, 0.11, 0.49, 0.05, 0.01, 0.26, 0.82, 0.37], "other_optical_frequencies_cm-1": [172, 274, 331, 344, 406], "highest_polar_longitudinal_frequency_cm-1": 495}, "structure": {"cell": {"a": 5.307, "c": 11.192}, "sites": [["Ag", "2a", 0, 0, 0], ["Cu", "2b", 0, 0, 0.5], ["Al", "4d", 0, 0.5, 0.25], ["S", "8i", 0.2329, 0.2329, 0.3651]], "relaxed_in": "r²SCAN", "starting_structure": "a calculated one from the Alexandria database"}, "ground_state": {"method": "r²SCAN", "program": "dft", "energy_above_hull_meV_per_atom": 39, "magnetic_order": "none"}, "notes_on_the_results": {"notes": ["The k-mesh may be coarse for the vibrations. It wasn't refined further, since a small error in their forces would change the static permittivity by under 4%.", "Of the 2.13 that the ions add to the mean permittivity, 0.82 comes from the vibration at 411 cm⁻¹ (kinetic energy 54% Al and 46% S), 0.49 from that at 237 cm⁻¹ (84% S) and 0.37 from that at 453 cm⁻¹ (69% Al and 31% S). The lowest vibration that adds 0.1 or more is at 176 cm⁻¹ (41% Cu, 32% S, 14% Ag and 13% Al), and adds 0.11. The polar vibrations' mean frequency, weighted by what each adds and taken over inverse squares, is 315 cm⁻¹. That leaves out those under 176 cm⁻¹, which together add only 0.02.", "The lowest optical vibration's kinetic energy is 59% Ag, 20% S and 16% Al, and the highest one's 69% Al and 31% S."], "on_the_method": {"known_error": "In our tests against measurements, in r²SCAN, electronic permittivities over 5, in transition metals' compounds, were typically 16% too high (12 crystals), and static ones under 20 in those compounds were 13% off (10, mostly measured at room temperature)."}}, "run_times": {"this_property": ["r²SCAN DFPT Γ-point phonons, permittivity and Born charges with their ground state (8 atoms, 5×5×5 k-mesh, further k-points of its own for the field's response): 32 s on 16 vCPUs (AMD EPYC)."]}}